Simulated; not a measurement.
{"formula": "YCBr", "space_group": "C2/m", "property": "one free layer's structure and bands, and the energy to peel it off the crystal", "method": {"name": "r²SCAN+rVV10", "program": "dft", "known_error": "In our tests its exfoliation energies lay within the wide scatter of measurements for three crystals and 35% under the one measurement for a fourth, and of gapless layers only graphene has been compared, whose work function it put 0.3 eV too low."}, "notes": ["The layer's values leave out spin–orbit coupling.", "The shortest contact between the crystal's layers is Br–Br.", "The layer was relaxed with about 14 Å of vacuum between its images, keeping its symmetry, and wasn't tested for distortions or unstable vibrations. Its cell is converged to about 0.3% by its stress, with any steps made between relaxations in fixed cells.", "The space group and the ground state are the bulk crystal's, as are the sizes of the errors in the later notes, though their warnings about the method hold for the layer too."], "values": {"exfoliation_energy_meV_per_Å2": 14.1, "exfoliation_energy_meV_per_atom": 31, "layer_band_gap_eV": 0.0, "layer_states_at_fermi_level_per_eV_per_atom": 0.25, "layer_work_function_eV": 4.52, "layer_magnetic_order": "none", "layer_thickness_between_outermost_nuclei_Å": 6.66, "layer_strain_when_freed_percent": 0.0, "layer_spacing_in_the_crystal_Å": 9.81, "shortest_contact_between_layers_Å": 3.86}, "structure": {"free_layer": {"layer_group_in_its_standard_setting": "c2/m11", "cell": {"a": 3.767, "b": 3.959, "gamma": 118.42}, "columns": ["element", "x", "y", "height_Å"], "atoms": [["Y", 0.1261, 0.2521, -1.456], ["Y", 0.8739, 0.7479, 1.456], ["C", 0.4214, 0.8429, -0.377], ["C", 0.5786, 0.1571, 0.377], ["Br", 0.7836, 0.5672, -3.332], ["Br", 0.2164, 0.4328, 3.332]], "relaxed_in": "r²SCAN+rVV10"}, "bulk_crystal": {"cell": {"a": 6.963, "b": 3.767, "c": 9.949, "beta": 99.74}, "sites": [["Y", "4i", 0.0902, 0, 0.3514], ["C", "4i", 0.4123, 0, 0.4614], ["Br", "4i", 0.2981, 0, 0.8396]], "relaxed_in": "r²SCAN+rVV10", "starting_structure": "a calculated one from the Materials Project"}}, "ground_state": {"method": "r²SCAN+rVV10", "program": "dft", "energy_above_hull_meV_per_atom": 0, "magnetic_order": "none"}, "run_times": {"this_property": ["r²SCAN+rVV10 single point, 7 runs (6 atoms): from 10 s (1,575 k-points) to 22 s (225 k-points, spin-polarised, cell with vacuum) on 16 vCPUs (Intel Xeon), summing to 1.7 min.", "r²SCAN+rVV10 single point, 2 runs (6 atoms, 225 k-points, cell with vacuum): 26 to 32 s each on 4 vCPUs (Intel Xeon).", "r²SCAN+rVV10 relaxation in a fixed cell, 3 runs (6 atoms, 225 k-points, cell with vacuum): from 19 s (3 steps) to 32 s (5 steps) on 16 vCPUs (Intel Xeon), summing to 73 s.", "r²SCAN+rVV10 single point with band energies (6 atoms, 225 k-points, bands at 268 k-points, cell with vacuum): 14 s on 16 vCPUs (Intel Xeon).", "Together these used 54 vCPU-minutes."]}}